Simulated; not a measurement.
{"formula": "Ti5Fe4Co", "space_group": "P4/mmm", "property": "optical response and colour of a metal", "method": {"name": "r²SCAN", "program": "dft", "known_error": "In our tests on 21 metals, its reflectance near 633 nm missed the measured one by 4 percentage points in the median, but by 19 to 28 in copper, TiN and AuAl₂, and in an earlier test by 38 in VN."}, "notes": ["The spectrum is that of independent particles, without local fields or spin–orbit coupling. The free electrons' damping isn't calculated, but taken as 0.1 eV. The transitions between bands are smeared by 0.1 eV, and their lifetimes, which would smooth peaks and dips, are left out.", "A reflectance is a flat surface's at normal incidence, and the colour is that of its mirror reflection in daylight. They and ε are means over polarisations. The film is free-standing and has that mean ε, and the sunlight is AM1.5G. The sphere is far smaller than the wavelength, and a value for a range is a mean over photon energy.", "These are the figures of the magnetic order that is given, and can change much with that order. The plasma energy and colour can be far off if the moments are false.", "The lowest plasmon is taken as the first energy at which ε₁ rises through zero with an ε₂ under 2, or under 5 if that zero is sharp. The strongest peak of energy loss can lie far higher. Over 8 eV ε₁ often grazes zero, so the plasmon can be many eV wide, and another zero could have counted. Its energy hasn't been tested against measurement.", "The remaining notes are on the crystal's structure and ground state.", "r²SCAN puts the magnetic metals Cr, Fe and Co too low in energy beside many of their compounds, so one that has been made can seem unstable, most of all where that element is among its competing phases.", "r²SCAN can give a metal moments that are too large, or that the real one lacks, and can choose the wrong order."], "caution": "The crystal's structure or ground state is in some doubt; see the notes after the results.", "values": {"unscreened_plasma_energy_of_free_electrons_eV": 3.65, "polarisation_of_plasmon_and_onset": "none, as they are those of the mean ε", "lowest_plasmon_eV": 10.42, "interband_onset_eV": null, "reflectance_percent": {"450 nm": 55, "550 nm": 55, "633 nm": 55, "650 nm": 54}, "permittivity_at_633_nm": {"ε1": 16, "ε2": 29}, "interband_ε2": {"0.5 eV": 39, "0.75 eV": 27, "1 eV": 20, "1.25 eV": 21, "1.5 eV": 24, "2 eV": 29, "3 eV": 29, "5 eV": 11}, "colour_CIELAB": {"L*": 79, "a*": 1, "b*": 0, "C*": 1}, "sunlight_absorbed_by_an_opaque_piece_percent": 45, "daylight_through_a_10_nm_film_percent": 15, "width_of_hyperbolic_range_eV": 0.0, "absorption_of_a_small_sphere_in_water_um2_per_um3": {"400 to 700 nm": 7.6, "700 to 1350 nm": 3.8}, "mean_interband_ε2_from_800_to_2500_nm": 25}, "structure": {"cell": {"a": 2.946, "c": 14.914}, "sites": [["Ti", "1a", 0, 0, 0], ["Ti", "2g", 0, 0, 0.1983], ["Ti", "2g", 0, 0, 0.3972], ["Fe", "2h", 0.5, 0.5, 0.099], ["Fe", "2h", 0.5, 0.5, 0.2986], ["Co", "1d", 0.5, 0.5, 0.5]], "relaxed_in": "r²SCAN", "starting_structure": "a calculated one from the Alexandria database"}, "ground_state": {"method": "r²SCAN", "program": "dft", "energy_above_hull_meV_per_atom": 10, "magnetic_order": "ferromagnetic", "kind_of_order_is_decided_in_this_method": false}, "notes_on_the_results": {"notes": ["The free electrons' plasma energy is 3.65 eV (3.7 across c and 3.6 along c). The mean ε₁ first rises through zero at 0.84 eV, but with an ε₂ of 26 that is too damped to count as a plasmon. The lowest zero that is sharp, or has little loss, is the plasmon at 10.42 eV.", "Up to 8 eV, the mean ε₂ of the transitions between bands has local peaks of 30 at 3.1 eV and 3.9 at 7.2 eV. It is already over 1 at 0.3 eV, the lowest energy that is looked at, so no onset is given. A clear window, in which it stays under 1 just above the plasmon, is looked for only where the plasmon lies under 5 eV.", "The absorption of a small sphere of it in water has no strong, clear peak between 0.5 and 5 eV, but rises to 33 μm² per μm³ by 5 eV. The sphere's plasmon needs ε₁ near −3.5 and a small ε₂.", "From 0.76 eV to 1.03 eV, ε₁ is negative for one polarisation and positive for another, and that is the widest of several such stretches. But to count as hyperbolic it has to be larger in size than ε₂ in both, and no such range is 0.05 eV wide. Within that stretch it comes nearest at 0.87 eV, where ε is 8.0 + 21i across c and −11 + 30i along c.", "The remaining notes are on the crystal's structure and ground state.", "The magnetic order is undecided, since the lowest states are too close to rank with confidence."]}, "run_times": {"this_property": ["r²SCAN single point with independent-particle optics (10 atoms, 676 k-points, 338-point k-mesh for the optics, 166 bands, k·p interpolation between the k-points, spin-polarised): 4.9 min on 4 vCPUs (AMD EPYC)."]}}